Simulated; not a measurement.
{"formula": "Cd4TeSe3", "space_group": "P-43m", "property": "point defect", "of": {"defect": "N on Te's site"}, "method": {"name": "r²SCAN+rVV10 supercell at one k-point, searched from several starting structures in PBEsol, corrected for its size, and set against HSE06's band edges", "program": "VASP 6.6.1, with our DFT code for the band edges and the permittivity, and pydefect 0.10.1 for the correction", "known_error": "Twenty-four acceptors' levels were 0.26 eV from measured ones on average, and mostly too deep; formation energies were 0.5 eV off for Schottky and Frenkel pairs, nearly all in halides, and a like calculation of neutral oxygen vacancies was 0.8 eV off."}, "notes": ["Charges from +3 to −1 were calculated, in a supercell of 48 atoms whose images lie 10.7 Å apart. There, at one mean-value k-point, away from Γ, VASP relaxed 17 defect structures with PBEsol, and then, with r²SCAN+rVV10, the best at each charge that the defect held. A relaxation stops, often at its first step in the second functional, once it is predicted to gain under 4 meV more in the first or 8 meV in the second, and that gain is counted. One that runs out of steps may have up to 50 meV left. The size correction (after Kumagai and Oba) uses a static permittivity of 10.2.", "Only the nearest neighbours are listed, so longer bonds may be left out.", "The remaining notes are on the crystal's structure and ground state.", "Without spin–orbit coupling, a narrow gap in r²SCAN+rVV10 of a compound of Sb, Te, Hg or Tl can be too wide as well as too narrow.", "With spin–orbit coupling a gap in r²SCAN+rVV10 is usually too narrow, so it needn't be nearer the real one than the gap without."], "caution": "Some of these results are doubtful; see the notes after them.", "structure": {"cell": {"a": 6.206}, "sites": [["Cd", "4e", 0.2589, 0.2589, 0.2589], ["Te", "1a", 0, 0, 0], ["Se", "3c", 0, 0.5, 0.5]], "relaxed_in": "r²SCAN+rVV10", "starting_structure": "an ordered model of a disordered alloy, made by putting other elements into a structure from the Materials Project or the Crystallography Open Database and relaxing it with the learned potential PET-OMat"}, "values": {"stable_charges": null, "transition_levels": null, "formation_energy_with_fermi_level_at_valence_band_top_eV": null, "formation_energy_with_fermi_level_in_mid_gap_eV": null}, "ground_state": {"method": "r²SCAN+rVV10", "program": "our DFT code", "energy_above_hull_meV_per_atom": 11, "magnetic_order": "none"}, "notes_on_the_results": {"notes": ["The band edges are HSE06's, by our DFT code, 1.4 eV apart. Aligned by the mean electrostatic potential, HSE06's valence-band top lies 0.25 eV below r²SCAN+rVV10's, and its conduction-band bottom 0.23 eV above r²SCAN+rVV10's, whose gap is 0.92 eV with the supercell's settings. These values leave out spin–orbit coupling, which narrows the ground state's gap by 0.16 eV. Unless it is said below, a deep level stays put while those edges move, so its depth changes by that edge's shift.", "The defect's levels aren't settled, since at a charge of +3 the whole cell rearranged. Started from the same rearrangement, the perfect supercell gains nothing that matters in PBEsol, so the rearrangement is the defect's own, and reaches too far for this cell.", "The study goes on without counting those runs of the defect, so none of the numbers below is settled. As the Fermi level rises through the gap, the defect's charge goes from 0 to −1. (0/−1) is shallow: no deeper state of its hole was found, and a hydrogen-like model with a calculated band mass of 0.67 free-electron masses binds it by roughly 0.088 eV.", "At a charge of −1, it has 4 Cd at 2.19 Å, where Te had 4 Cd at 2.78 Å.", "Formation energy, not settled: 2.85 eV with the Fermi level in mid-gap (3.46 eV at the valence-band top and 2.15 eV at the conduction-band bottom), under the conditions of growth that favour the defect most, with chemical potentials, counted from the elements at 0 K, of −1.03 eV for N and −1.03 eV for Te, in equilibrium with elemental Cd, N₂ gas at 1000 K and 1 bar and solid CdSe from the Materials Project. These energies put the crystal 11 meV per atom above its competing phases of other formulas, which is within the functional's error, so it is taken as level with them, which narrows the chemical potentials' range or fixes them.", "At a charge of +3 and +1 at least one starting structure didn't settle, or rearranged the whole cell, and is left out.", "These further numbers aren't settled. Another state at a charge of +3 isn't counted, since the whole cell rearranged. If it is counted, then by r²SCAN+rVV10's own states, at +3, +2, +1, 0 and −1, the uncounted state at a charge of +3 misses being stable by 0.78 eV.", "Another form of this crystal is 3 meV per atom lower, so this one may be unstable to a distortion that this supercell can't hold."]}, "run_times": {"this_property": ["Our DFT code, r²SCAN single point, 2 runs (8 atoms): 8 s (54 k-points) and 12 s (256 k-points) on 4 vCPUs (AMD EPYC).", "Our DFT code, r²SCAN single point with band energies, 3 runs (8 atoms, 5×5×5 k-mesh): from 9 s (bands at 2 k-points) to 17 s (bands at 36 k-points) on 4 vCPUs (AMD EPYC), summing to 36 s.", "Our DFT code, HSE06 single point with band energies (8 atoms, 54 k-points, bands at 1 k-point): 26 s on 16 vCPUs (AMD EPYC).", "Our DFT code, r²SCAN DFPT Γ-point phonons, permittivity and Born charges with their ground state (8 atoms, 5×5×5 k-mesh, 7×7×7 k-mesh for the density and further k-points of its own for the field's response): 76 s on 16 vCPUs (AMD EPYC).", "pydefect, finite-size charge corrections, 23 runs: 2 to 4 s each on 4 vCPUs, summing to 56 s.", "Its runs, timed or not, include those on the perfect crystal, and any on an element, but not those behind its hull of competing phases."]}}